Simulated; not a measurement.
{"formula": "Hf2RhIr", "space_group": "Cmcm", "property": "plasma frequency and Fermi velocity", "method": {"name": "r²SCAN", "program": "The DFT code and BoltzTraP2 26.3.1", "known_error": "In our tests on 28 metals, its plasma frequencies missed the measured ones by 13% in the median and were mostly too high, most of all in the magnets Fe and FeSn, at 1.7 and 2.6 times the measured."}, "notes": ["BoltzTraP2 interpolated the bands from 265 irreducible k-points. The sums over the Fermi surface are at 300 K, without spin–orbit coupling. The plasma frequency is Drude's, unscreened. All electrons are taken to have one mean free path λ, which isn't calculated. Correlations that make electrons heavier are left out."], "values": {"plasma_frequency_eV": 3.88, "rms_fermi_velocity_1e5_m_per_s": 5.59, "resistivity_times_mean_free_path_1e-16_ohm_m2": 19.1, "lowest_plasma_frequency_eV": 2.11, "highest_plasma_frequency_eV": 5.27, "resistivity_times_mean_free_path_along_best_axis_1e-16_ohm_m2": 10.6, "resistivity_times_mean_free_path_along_worst_axis_1e-16_ohm_m2": 59.8}, "structure": {"cell": {"a": 3.345, "b": 19.7, "c": 4.317}, "sites": [["Hf", "4c", 0, 0.0611, 0.25], ["Hf", "4c", 0, 0.8044, 0.25], ["Rh", "4c", 0, 0.4443, 0.25], ["Ir", "4c", 0, 0.6676, 0.25]], "relaxed_in": "r²SCAN", "starting_structure": "a calculated one from the Open Quantum Materials Database"}, "ground_state": {"method": "r²SCAN", "program": "dft", "energy_above_hull_meV_per_atom": 0, "magnetic_order": "none"}, "notes_on_the_results": {"notes": ["The plasma frequency is 5.27 eV along a, 3.59 along c and 2.11 along b, with a root mean square of 3.88. On their own k-mesh, these sums have 0.33 states per eV and atom at the Fermi level.", "The resistivity times λ is 10.6 × 10⁻¹⁶ Ω m² along a, 21.9 along c and 59.8 along b, with a harmonic mean of 19.1."]}, "run_times": {"this_property": ["r²SCAN single point with band energies (8 atoms, 384 k-points, bands at 108 k-points): 26 s on 4 vCPUs (AMD EPYC).", "r²SCAN single point with band energies, 2 runs (8 atoms, 384 k-points): 14 s (bands at 265 k-points) and 18 s (bands at 320 k-points) on 16 vCPUs (AMD EPYC).", "BoltzTraP2, band interpolation and Boltzmann transport, 2 runs (8 atoms, 6 bands): 4 s (108 irreducible k-points) and 5 s (265 irreducible k-points) on 4 vCPUs (AMD EPYC).", "Together these used 11 vCPU-minutes."]}}